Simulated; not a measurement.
{"formula": "Mg4PtCu2", "space_group": "R-3m", "property": "optical response and colour of a metal", "method": {"name": "r²SCAN", "program": "dft", "known_error": "In our tests on 21 metals, its reflectance near 633 nm missed the measured one by 4 percentage points in the median, but by 19 to 28 in copper, TiN and AuAl₂, and in an earlier test by 38 in VN."}, "notes": ["The spectrum is that of independent particles, without local fields or spin–orbit coupling. The free electrons' damping isn't calculated, but taken as 0.1 eV. The transitions between bands are smeared by 0.1 eV, and their lifetimes, which would smooth peaks and dips, are left out.", "A reflectance is a flat surface's at normal incidence, and the colour is that of its mirror reflection in daylight. They and ε are means over polarisations. The film is free-standing and has that mean ε, and the sunlight is AM1.5G. The sphere is far smaller than the wavelength, and a value for a range is a mean over photon energy.", "r²SCAN puts the filled d bands of Cu too high, so any transitions from them begin too low, in a true metal by some tenths of an eV.", "The lowest plasmon is taken as the first energy at which ε₁ rises through zero with an ε₂ under 2, or under 5 if that zero is sharp. The strongest peak of energy loss can lie far higher. Over 8 eV ε₁ often grazes zero, so the plasmon can be many eV wide, and another zero could have counted. Its energy hasn't been tested against measurement."], "values": {"unscreened_plasma_energy_of_free_electrons_eV": 5.9, "least_unscreened_plasma_energy_over_polarisations_eV": 5.15, "polarisation_of_plasmon_and_onset": "across c", "lowest_plasmon_eV": 11.98, "interband_onset_eV": null, "reflectance_percent": {"450 nm": 68, "550 nm": 72, "633 nm": 72, "650 nm": 71}, "permittivity_at_633_nm": {"ε1": -16, "ε2": 21}, "interband_ε2": {"0.5 eV": 39, "0.75 eV": 42, "1 eV": 32, "1.25 eV": 28, "1.5 eV": 25, "2 eV": 19, "3 eV": 7.0, "5 eV": 4.2}, "plasmonic_quality_−ε1/ε2_at_633_nm": 0.78, "colour_CIELAB": {"L*": 88, "a*": -1, "b*": 3, "C*": 3}, "sunlight_absorbed_by_an_opaque_piece_percent": 29, "daylight_through_a_10_nm_film_percent": 25, "width_of_hyperbolic_range_eV": 0.0, "absorption_of_a_small_sphere_in_water_um2_per_um3": {"400 to 700 nm": 18, "700 to 1350 nm": 4.2}, "mean_interband_ε2_from_800_to_2500_nm": 33}, "structure": {"cell": {"a": 4.408, "c": 21.298}, "sites": [["Mg", "6c", 0, 0, 0.1279], ["Mg", "6c", 0, 0, 0.3789], ["Pt", "3a", 0, 0, 0], ["Cu", "6c", 0, 0, 0.256]], "relaxed_in": "r²SCAN", "starting_structure": "a calculated one from the Alexandria database"}, "ground_state": {"method": "r²SCAN", "program": "dft", "energy_above_hull_meV_per_atom": 106, "magnetic_order": "none"}, "notes_on_the_results": {"notes": ["The free electrons' plasma energy is 5.90 eV (6.2 across c and 5.2 along c). The plasmon is given for light polarised across c, where the crystal conducts best. With the transitions between bands, the lowest plasmon lies at 11.98 eV, where that polarisation's ε₁ rises through zero and ε₂, with the free electrons' part, is 1.0.", "For light polarised across c, the ε₂ of the transitions between bands is already over 1 at 0.3 eV, the lowest energy that is looked at, so no onset is given. A clear window, in which it stays under 1 just above the plasmon, is looked for only where the plasmon lies under 5 eV.", "At 633 nm, depending on the polarisation, it reflects 71% across c and 73% along c, a contrast of 2 points.", "The absorption of a small sphere of it in water has no strong, clear peak between 0.5 and 5 eV, but rises to 123 μm² per μm³ by 5 eV. The sphere's plasmon needs ε₁ near −3.5 and a small ε₂."]}, "run_times": {"this_property": ["r²SCAN single point with independent-particle optics (7 atoms, 500 k-points, 91 bands, k·p interpolation between the k-points): 73 s on 4 vCPUs (Intel Xeon)."]}}